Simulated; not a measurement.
{"series": "Capture at the levels of Cd_In in bixbyite In₂O₃", "what_changes": "the charge", "about": "These values are gathered from the members' own records, and the series may have further members that aren't given here. A pair of members is compared in the methods that have both. The methods disagree on it if two put it in opposite orders, each by more than any stated margin, and it's otherwise too close to tell if one is within that margin. Signs are counted likewise. A percentage is null where the mean size is within the margin. Agreement between methods doesn't show that they're right.", "quantities": [{"quantity": "the level above the valence band, in eV", "methods_and_checks": ["DFT, in supercells of 120 to 224 sites, with the screened hybrid HSE06, r²SCAN with 1/ε∞ of exact exchange (DD-r²SCAN), the middle-range hybrid HISS and plain r²SCAN. Each has its own band edges and its own curves, along the line between the two charges' minima. A small v is a vacancy. HSE06's levels passed their lab check, missing 55 measured ones, mostly in Si, Ge and GaN, by 0.13 eV on average (10% of the gap), while HISS's and r²SCAN's failed it. HSE06's differences within a host missed by 0.14 eV, nearly their own mean size, its only three in oxides were about 0.4 eV too shallow, and no gate oxide or silicon nitride was checked."], "members": [{"member": "(+1/0)", "note": "It lies on site 2 of In's 2 kinds (6 O at a mean 2.19 Å in the crystal). Its own record has further notes. The search for starts, in HSE06 or r²SCAN, met a state well under its own lowest Cd_In(+1), at this charge or another, in which the host had rearranged further or another defect had formed. That state wasn't taken as a start.", "HSE06": 0.42, "DD-r²SCAN": 1.03, "HISS": 1.09, "r²SCAN": 0.01}, {"member": "(0/-1)", "note": "It lies on site 2 of In's 2 kinds (6 O at a mean 2.19 Å in the crystal).", "HSE06": 0.88, "DD-r²SCAN": 1.25, "HISS": 1.04, "r²SCAN": 0.57}], "agreement": {"margin": 0.03, "all methods": {"on_each_member's_sign": {"disagree": 0}, "on_each_pair's_order": {"agree": 0}}, "DD-r²SCAN against HSE06": {"on_each_member's_sign": {"agree": 2, "disagree": 0}, "on_each_pair's_order": {"disagree": 0}, "mean_difference": 0.49, "mean_absolute_difference_as_percent_of_the_mean_size": 75.4, "mean_absolute_difference_in_changes_between_members_as_percent_of_their_mean_size": 52.2}, "HISS against HSE06": {"on_each_member's_sign": {"agree": 2, "disagree": 0}, "on_each_pair's_order": {"agree": 0}, "mean_difference": 0.415, "mean_absolute_difference_as_percent_of_the_mean_size": 63.8, "mean_absolute_difference_in_changes_between_members_as_percent_of_their_mean_size": 110.9}, "r²SCAN against HSE06": {"on_each_member's_sign": {"disagree": 0}, "on_each_pair's_order": {"disagree": 0}, "mean_difference": -0.36, "mean_absolute_difference_as_percent_of_the_mean_size": 55.4, "mean_absolute_difference_in_changes_between_members_as_percent_of_their_mean_size": 21.7}}}, {"quantity": "the mean of the two charges' relaxation energies, in eV", "methods_and_checks": ["DFT, in supercells of 120 to 224 sites, with the screened hybrid HSE06, r²SCAN with 1/ε∞ of exact exchange (DD-r²SCAN), the middle-range hybrid HISS and plain r²SCAN. Each has its own band edges and its own curves, along the line between the two charges' minima. A small v is a vacancy. These missed their lab check: 20 in HSE06, mostly in GaN, were too large by 0.17 eV on average (53% of their mean), as an offset and not a factor, though changes within a host were good to 28%."], "members": [{"member": "(+1/0)", "note": "It lies on site 2 of In's 2 kinds (6 O at a mean 2.19 Å in the crystal). Its own record has further notes. r²SCAN's rests on an extended curve.", "HSE06": 0.64, "DD-r²SCAN": 0.9, "HISS": 1.08, "r²SCAN": 0.36}, {"member": "(0/-1)", "note": "It lies on site 2 of In's 2 kinds (6 O at a mean 2.19 Å in the crystal). r²SCAN's rests on an extended curve.", "HSE06": 0.59, "DD-r²SCAN": 0.63, "HISS": 0.7, "r²SCAN": 0.48}], "agreement": {"margin": 0.03, "all methods": {"on_each_member's_sign": {"agree": 2, "disagree": 0}, "on_each_pair's_order": {"agree": 0}}, "DD-r²SCAN against HSE06": {"on_each_member's_sign": {"agree": 2, "disagree": 0}, "on_each_pair's_order": {"disagree": 0}, "mean_difference": 0.15, "mean_absolute_difference_as_percent_of_the_mean_size": 24.4, "mean_absolute_difference_in_changes_between_members_as_percent_of_their_mean_size": 440.0}, "HISS against HSE06": {"on_each_member's_sign": {"agree": 2, "disagree": 0}, "on_each_pair's_order": {"disagree": 0}, "mean_difference": 0.275, "mean_absolute_difference_as_percent_of_the_mean_size": 44.7, "mean_absolute_difference_in_changes_between_members_as_percent_of_their_mean_size": 660.0}, "r²SCAN against HSE06": {"on_each_member's_sign": {"agree": 2, "disagree": 0}, "on_each_pair's_order": {"agree": 0}, "mean_difference": -0.195, "mean_absolute_difference_as_percent_of_the_mean_size": 31.7, "mean_absolute_difference_in_changes_between_members_as_percent_of_their_mean_size": 340.0}}}, {"quantity": "the classical barrier to capturing an electron, in eV, where the level is in the gap and the curves give one under 2.5", "methods_and_checks": ["DFT, in supercells of 120 to 224 sites, with the screened hybrid HSE06, r²SCAN with 1/ε∞ of exact exchange (DD-r²SCAN), the middle-range hybrid HISS and plain r²SCAN. Each has its own band edges and its own curves, along the line between the two charges' minima. A small v is a vacancy. These missed their lab check: half of 16 in HSE06 were 0.12 to 2.3 eV where the measured activation energy is under 0.09, so a high one doesn't show that the real capture is slow."], "members": [{"member": "(+1/0)", "note": "It lies on site 2 of In's 2 kinds (6 O at a mean 2.19 Å in the crystal). Its own record has further notes. HSE06's, HISS's and r²SCAN's rest on an extended curve."}, {"member": "(0/-1)", "note": "It lies on site 2 of In's 2 kinds (6 O at a mean 2.19 Å in the crystal)."}]}, {"quantity": "the classical barrier to capturing a hole, in eV, where the level is in the gap and the curves give one under 2.5", "methods_and_checks": ["DFT, in supercells of 120 to 224 sites, with the screened hybrid HSE06, r²SCAN with 1/ε∞ of exact exchange (DD-r²SCAN), the middle-range hybrid HISS and plain r²SCAN. Each has its own band edges and its own curves, along the line between the two charges' minima. A small v is a vacancy. These missed their lab check: half of 16 in HSE06 were 0.12 to 2.3 eV where the measured activation energy is under 0.09, so a high one doesn't show that the real capture is slow."], "members": [{"member": "(+1/0)", "note": "It lies on site 2 of In's 2 kinds (6 O at a mean 2.19 Å in the crystal). Its own record has further notes. HISS's and r²SCAN's rest on an extended curve. In DD-r²SCAN the carrier moves to other atoms on the way to the valence band, and the curves follow it.", "HSE06": 0.01, "DD-r²SCAN": 0.03, "HISS": 0.01, "r²SCAN": 0.08}, {"member": "(0/-1)", "note": "It lies on site 2 of In's 2 kinds (6 O at a mean 2.19 Å in the crystal). HSE06's, DD-r²SCAN's, HISS's and r²SCAN's rest on an extended curve.", "HSE06": 0.06, "HISS": 0.07, "r²SCAN": 0.01}]}]}